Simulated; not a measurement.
{"formula": "AcNiZn2", "space_group": "Cmcm", "property": "orbital make-up of the electronic states", "method": {"name": "r²SCAN, with Löwdin's projections of the states", "program": "our DFT code", "known_error": "In our tests on 61 crystals, our DFT code and VASP agreed within 0.05 eV on a centre and 1 point on a share nine times in ten, but another choice of orbitals often changes a share by 10 to 60% of itself, and typically moves a centre by 0.1 eV, or by 0.3 for an early metal's d and 0.7 for a metal's p."}, "notes": ["Our DFT code projects the states on free atoms' orbitals, made orthogonal by Löwdin's method, and our own script averages over energy, so counts and shares are approximate.", "A shell's centre is the mean energy of the middle 80% of its filled states, over all its element's atoms, and its marks are the means around their 10% and 90% points. Its count includes its share of the bonds, so a formally empty shell has one too.", "In our tests against measurement (in arXiv:1505.05245 and arXiv:2007.11150), r²SCAN put the d states of Zn and Cd 1.6 to 3.2 eV too high.", "Energies are from the Fermi level, and states are counted down to −12 eV, or −17 for Ac 6d and Zn 3d. A shell may have gaps between its marks, so its centre is a mean and needn't be a level. Weight in a distant band can pull a mark far out, and the centre too.", "Densities of states are of both spins, and are converged to about 5%, except beside narrow peaks and in dips. Those at the Fermi level are averaged over about 0.1 eV, so beside a steep edge they take in its tail.", "The rest of the states lies in shells that aren't named, such as most elements' outer s, or in no orbital, as between the atoms. Most metals' empty p shells aren't projected on, so their neighbours' counts and shares take in part of that weight.", "The d shell of Ac is wide enough to take in part of the neighbours' states, so its weight in the filled states and at the Fermi level can be too high.", "The f shell of Ac is empty in the free atom, so its count is mixed in from other states, and its weight in the filled states and at the Fermi level depends much on the projection.", "The values leave out spin–orbit coupling."], "structure": {"cell": {"a": 4.076, "b": 10.491, "c": 7.467}, "sites": [["Ac", "4c", 0, 0.0495, 0.25], ["Ni", "4c", 0, 0.7779, 0.25], ["Zn", "8f", 0, 0.3236, 0.0588]], "relaxed_in": "r²SCAN", "starting_structure": "a calculated one from the Open Quantum Materials Database"}, "values": {"filled_shells": {"Ac 6d": {"electrons_per_atom": 2.9, "centre_eV": -2.54, "lower_mark_eV": -6.3, "upper_mark_eV": -0.4}, "Ac 5f": {"electrons_per_atom": 0.6, "centre_eV": -2.15, "lower_mark_eV": -5.9, "upper_mark_eV": -0.3}, "Ni 3d": {"electrons_per_atom": 9.0, "centre_eV": -1.77, "lower_mark_eV": -2.7, "upper_mark_eV": -1.0}, "Zn 3d": {"electrons_per_atom": 9.9, "centre_eV": -7.33, "lower_mark_eV": -7.6, "upper_mark_eV": -7.0}}, "states_at_the_fermi_level_per_eV_per_atom": 0.46, "mean_states_per_eV_per_atom_in_ranges_from_the_fermi_level": {"−1.5 to 0 eV": 0.81, "−0.3 to 0 eV": 0.51, "0 to 0.3 eV": 0.42, "0 to 1.5 eV": 0.54}, "shares_at_the_fermi_level_percent": {"Ac 6d": 35, "Ni 3d": 21, "Ac 5f": 9, "Zn 3d": 1, "the rest": 34}, "states_at_the_fermi_level_per_eV_per_atom_of_its_element": {"Ac 6d": 0.64, "Ac 5f": 0.17, "Ni 3d": 0.38, "Zn 3d": 0.01}}, "ground_state": {"method": "r²SCAN", "program": "our DFT code", "energy_above_hull_meV_per_atom": 0, "magnetic_order": "none"}, "notes_on_the_results": {"notes": ["Within 1.5 eV of the Fermi level the density of states, per eV and atom and averaged over about 0.1 eV, is highest (1.92) at the lower end of that range. Within 1.5 eV of the Fermi level it is lowest (0.41) at +0.30 eV."]}, "run_times": {"this_property": ["Our DFT code, r²SCAN single point with density of states (8 atoms, 405 k-points, 2,601-point k-mesh for the density of states): 47 s on 16 vCPUs (Intel Xeon)."]}}